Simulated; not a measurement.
{"material": "amorphous SiO₂/largely crystalline HfO₂ with an oxide layer of 75% Gd and 25% V", "family": "dipole layers between amorphous silica and largely crystalline hafnia", "design": {"dopant": "V", "codopant": "Gd", "share": 75}, "added_cations_1e14_per_cm2": {"Gd": 5.44, "V": 1.81}, "method": "Learned potentials made this structure. NEP89 quenched the two films, and PET-MAD relaxed them, and then, with every mass set to 25 u, melted the middle of the stack at 5000 K, held it at 3200 K for 4.5 ps, cooled it to 1400 K in 9 ps and then to 100 K, and relaxed it. r²SCAN in VASP at 420 eV (PAW, Γ point, dipole correction) then relaxed it for up to 12 steps, towards 0.12 eV/Å. Atoms tagged 0 stayed where the potentials put them, and those tagged 2 moved as one body. A threshold shift is the vacuum step of a blank, which is the same stack with a layer of HfO₂, less this stack's. The learned potential is poor for open 4f shells, so it melted Y in place of Gd, and only the DFT relaxation tells the two apart. There Gd is trivalent, with its 4f electrons held in the core, so their levels are left out of the gap. Our DFT code has no PAW file of Eu, Gd or Yb with 4f in the core, so VASP calculated these cells. The undoped ones are our DFT code's.", "check_against_measurements": "This method missed its check: for six elements, differences between mean shifts were 0.32 V off, where 0.25 was allowed and predicting no change gives 0.44. That supports a large change's direction, and not its size. The other quantities are unchecked. Measured with Gd alone, in other stacks: about −0.35 V from a cap of unknown dose, though +0.11 V without the gate's silicon overlayer (Caraveo-Frescas et al., Applied Physics Letters, 2012). No measured shift was compared for V.", "limits": "There is no silicon channel, gate metal or fixed charge, and the layer was put at the interface by hand. The potentials have no explicit long-range electrostatics. PET-MAD's energies favour large dipoles more than r²SCAN's do, so it probably exaggerates differences between layers. The slab's free faces can set its gap. The melt's height is fixed by an assumed volume for each oxide, which the added thickness mostly repeats.", "note": "This is one small glass. Its step scatters from glass to glass by 0.6 to 1.2 V, depending on the layer, so only the mean of many is a prediction. A state's shares are of its weight inside VASP's PAW spheres, and another division would give other shares.", "zero_of_the_shifts": "The blank only adds HfO₂ to HfO₂, which should shift nothing, yet its vacuum step lies 0.26 ± 0.05 V from that of the stack with no layer, for an unknown cause. So the zero of these shifts is unsure by about that much, and those from the blank were mostly more negative than the measured ones.", "threshold_shift_of_all_cells_V": {"mean": -0.349, "standard_error": 0.066, "cells": 128, "mean_from_the_stack_with_no_layer": -0.084}, "r2SCAN": {"vacuum_step_hafnia_less_silica_eV": -1.954, "slab_gap_eV": 2.281, "highest_filled_state_shares": {"O": 0.97, "Si": 0.01, "Hf": 0.0, "Gd": 0.02, "V": 0.0}, "lowest_empty_state_shares": {"O": 0.19, "Si": 0.0, "Hf": 0.02, "Gd": 0.02, "V": 0.77}, "threshold_shift_V": 0.177, "largest_force_left_eV_per_angstrom": 0.202, "dopants": {"Gd": {"effective_coordination_number": 4.72, "oxygen_bond_angstrom": 2.271, "share_of_its_oxygens_on_Si": 0.56, "share_of_its_oxygens_on_Hf": 0.41}, "V": {"effective_coordination_number": 3.82, "oxygen_bond_angstrom": 1.732, "share_of_its_oxygens_on_Si": 0.22, "share_of_its_oxygens_on_Hf": 0.44}}, "Si_O_Si_bridges": 40, "oxygens_on_one_Si": 16, "O_O_bonds": 0}, "structure_from_the_learned_potentials": {"cell_angstrom": [10.5, 10.5, 30.0], "elements": "O O Si O Si Si Si O O O O Si O O O O O O O Si O Si O Si O Si Si O O Si O Si O O O O O Si O O Si O Si Si O O Si O O O O Si Si O O O Si O Si O O O O O O O O Si O Si Si O O O O O Hf O O Hf Hf Hf O O Hf O O O O O Hf O O Hf Hf Hf Hf O O O O O Hf O Hf O O O Hf O O O O O O O Hf Hf Hf Hf Hf O Hf Hf O O O O O O Hf O O Hf O O O Hf O O Hf O O O O Gd O Gd O O O O O O V O O O O Gd Gd O Gd O Gd V", "tags": "1010111001001001011010101001001001000011101110100000010011100111011000101121211111112112222112121211112112212112222211111121211111112111122111111111111111111111111111", "positions_angstrom": [[3.413, 1.361, 10.132], [4.858, 1.587, 7.739], [3.37, 7.778, 10.098], [4.294, 5.002, 6.817], [1.593, 9.554, 11.614], [2.303, 1.757, 11.276], [10.309, 9.078, 16.355], [9.667, 4.363, 6.221], [8.791, 8.791, 8.365], [2.149, 8.899, 10.274], [9.619, 6.216, 7.885], [8.195, 3.984, 6.842], [2.777, 6.494, 10.818], [8.882, 0.385, 5.27], [7.023, 5.058, 6.486], [6.231, 5.976, 14.074], [2.601, 3.229, 6.005], [2.648, 9.514, 12.824], [6.824, 3.95, 10.536], [2.325, 1.642, 6.106], [2.826, 4.551, 20.32], [7.65, 1.052, 6.116], [9.135, 7.094, 12.688], [9.894, 7.629, 8.621], [7.11, 9.094, 11.776], [5.708, 5.776, 7.074], [1.197, 8.036, 6.345], [9.89, 4.966, 11.246], [0.794, 8.129, 7.943], [0.125, 5.529, 6.791], [3.073, 1.6, 12.718], [8.999, 10.402, 8.37], [2.305, 1.253, 7.709], [1.743, 5.515, 16.104], [0.942, 1.291, 5.364], [7.701, 0.554, 7.668], [5.988, 5.991, 8.661], [3.509, 1.893, 8.616], [5.079, 7.787, 13.124], [4.675, 8.548, 10.721], [0.789, 5.533, 14.765], [0.524, 9.231, 5.493], [5.542, 8.956, 12.005], [3.661, 0.198, 13.306], [9.084, 2.79, 15.409], [8.339, 3.732, 8.439], [10.312, 7.86, 13.501], [3.242, 3.494, 8.626], [4.696, 9.592, 7.182], [5.389, 7.23, 6.412], [7.774, 2.646, 6.063], [4.857, 0.524, 6.481], [4.173, 8.086, 7.09], [5.367, 5.853, 11.346], [3.883, 7.493, 8.583], [3.593, 0.827, 5.497], [6.445, 5.466, 10.168], [1.929, 9.672, 18.586], [9.181, 6.408, 11.18], [1.544, 5.079, 7.451], [6.196, 0.616, 5.582], [1.132, 0.578, 11.289], [0.952, 4.218, 13.93], [10.044, 7.441, 10.228], [0.556, 6.672, 5.724], [9.048, 0.602, 9.855], [3.754, 5.318, 13.452], [10.387, 0.167, 5.85], [2.803, 8.039, 6.229], [2.924, 4.26, 7.22], [5.057, 6.087, 12.9], [10.269, 0.291, 7.46], [7.467, 4.715, 18.016], [8.479, 0.98, 21.976], [6.101, 4.582, 22.906], [4.886, 4.214, 18.19], [1.826, 6.328, 23.883], [5.026, 6.323, 21.4], [1.058, 6.82, 13.703], [1.239, 6.074, 20.457], [2.911, 8.163, 17.727], [5.238, 0.412, 16.186], [5.093, 10.398, 12.613], [8.435, 8.071, 21.776], [9.511, 1.079, 23.661], [9.834, 5.99, 15.392], [2.069, 2.701, 18.211], [6.099, 1.081, 22.914], [8.297, 2.829, 24.008], [3.155, 8.08, 23.844], [6.989, 6.334, 22.288], [5.083, 9.876, 21.381], [9.41, 2.346, 18.65], [1.826, 9.825, 23.887], [4.075, 8.063, 21.947], [6.989, 2.83, 22.288], [1.645, 2.803, 20.189], [8.295, 6.324, 24.003], [9.37, 8.118, 17.388], [9.724, 6.404, 19.383], [3.336, 1.325, 20.067], [0.856, 7.964, 20.914], [9.513, 4.58, 23.648], [0.238, 4.255, 20.348], [4.186, 2.406, 18.41], [3.151, 1.077, 23.834], [0.074, 2.822, 22.945], [9.837, 8.752, 14.762], [6.989, 9.831, 22.291], [8.529, 4.625, 21.903], [2.613, 6.381, 22.034], [8.294, 9.825, 24.014], [0.073, 6.327, 22.947], [0.073, 9.825, 22.956], [6.098, 8.081, 22.915], [0.786, 4.575, 24.721], [4.068, 4.59, 21.991], [4.089, 1.142, 22.014], [5.41, 9.589, 19.258], [8.775, 4.352, 19.549], [0.12, 6.395, 17.422], [6.319, 6.346, 16.474], [9.511, 8.08, 23.657], [8.53, 8.055, 19.628], [3.153, 4.581, 23.833], [3.855, 8.354, 19.852], [4.474, 9.426, 17.418], [9.734, 9.667, 19.621], [5.058, 2.87, 21.41], [7.309, 6.061, 20.208], [5.966, 5.988, 18.544], [2.612, 9.876, 21.993], [0.786, 1.08, 24.73], [8.896, 1.006, 19.996], [1.707, 6.625, 18.623], [0.212, 8.997, 12.341], [9.948, 4.526, 17.553], [1.825, 2.826, 23.881], [0.785, 8.074, 24.728], [7.304, 10.031, 20.206], [1.235, 9.787, 20.347], [5.635, 0.927, 18.318], [0.411, 1.202, 20.593], [2.596, 2.751, 22.065], [1.602, 3.139, 11.049], [8.81, 10.256, 11.803], [6.966, 0.974, 15.244], [8.011, 4.816, 15.884], [4.137, 6.528, 17.869], [4.041, 7.348, 15.563], [6.233, 8.98, 15.402], [4.274, 2.189, 16.463], [1.197, 8.167, 16.486], [3.8, 0.121, 14.88], [7.847, 2.151, 14.367], [6.874, 3.482, 14.383], [7.734, 6.41, 10.507], [8.406, 1.681, 12.736], [10.359, 0.149, 16.591], [8.748, 3.167, 10.375], [0.16, 2.318, 16.953], [7.661, 2.759, 20.364], [3.897, 5.101, 16.175], [6.649, 8.049, 18.755], [1.847, 5.007, 12.024], [5.66, 7.457, 15.155]]}, "structure_after_r2SCAN": {"cell_angstrom": [10.5, 10.5, 30.0], "elements": "O O Si O Si Si Si O O O O Si O O O O O O O Si O Si O Si O Si Si O O Si O Si O O O O O Si O O Si O Si Si O O Si O O O O Si Si O O O Si O Si O O O O O O O O Si O Si Si O O O O O Hf O O Hf Hf Hf O O Hf O O O O O Hf O O Hf Hf Hf Hf O O O O O Hf O Hf O O O Hf O O O O O O O Hf Hf Hf Hf Hf O Hf Hf O O O O O O Hf O O Hf O O O Hf O O Hf O O O O Gd O Gd O O O O O O V O O O O Gd Gd O Gd O Gd V", "tags": "1010111001001001011010101001001001000011101110100000010011100111011000101121211111112112222112121211112112212112222211111121211111112111122111111111111111111111111111", "positions_angstrom": [[3.397, 1.366, 10.127], [4.858, 1.587, 7.739], [3.4, 7.822, 10.085], [4.294, 5.002, 6.817], [1.614, 9.589, 11.563], [2.228, 1.793, 11.195], [10.334, 9.29, 16.192], [9.667, 4.363, 6.221], [8.791, 8.791, 8.365], [2.182, 8.937, 10.231], [9.619, 6.216, 7.885], [8.195, 3.984, 6.842], [2.831, 6.554, 10.861], [8.882, 0.385, 5.27], [7.023, 5.058, 6.486], [6.333, 6.174, 13.964], [2.601, 3.229, 6.005], [2.643, 9.63, 12.796], [6.855, 3.955, 10.554], [2.325, 1.642, 6.106], [2.872, 4.791, 20.086], [7.65, 1.052, 6.116], [9.115, 7.152, 12.669], [9.894, 7.629, 8.621], [7.092, 9.176, 11.798], [5.708, 5.776, 7.074], [1.197, 8.036, 6.345], [9.934, 5.013, 11.295], [0.794, 8.129, 7.943], [0.125, 5.529, 6.791], [2.991, 1.736, 12.644], [8.999, 10.402, 8.37], [2.305, 1.253, 7.709], [1.799, 5.74, 16.016], [0.942, 1.291, 5.364], [7.701, 0.554, 7.668], [5.988, 5.991, 8.661], [3.509, 1.893, 8.616], [5.025, 7.872, 13.048], [4.696, 8.637, 10.666], [0.844, 5.642, 14.705], [0.524, 9.231, 5.493], [5.519, 9.073, 11.964], [3.614, 0.36, 13.257], [9.03, 3.097, 15.22], [8.339, 3.732, 8.439], [10.336, 7.9, 13.44], [3.242, 3.494, 8.626], [4.696, 9.592, 7.182], [5.389, 7.23, 6.412], [7.774, 2.646, 6.063], [4.857, 0.524, 6.481], [4.173, 8.086, 7.09], [5.388, 5.885, 11.31], [3.883, 7.493, 8.583], [3.593, 0.827, 5.497], [6.471, 5.458, 10.147], [1.978, 9.857, 18.403], [9.194, 6.437, 11.174], [1.544, 5.079, 7.451], [6.196, 0.616, 5.582], [1.092, 0.594, 11.229], [1.03, 4.251, 13.989], [10.068, 7.448, 10.221], [0.556, 6.672, 5.724], [9.064, 0.599, 9.848], [3.847, 5.387, 13.507], [10.387, 0.167, 5.85], [2.803, 8.039, 6.229], [2.924, 4.26, 7.22], [5.102, 6.16, 12.85], [10.269, 0.291, 7.46], [7.631, 5.094, 17.703], [8.531, 1.23, 21.704], [6.158, 4.831, 22.625], [5.073, 4.434, 18.123], [1.884, 6.577, 23.602], [5.084, 6.564, 21.15], [1.096, 6.86, 13.575], [1.267, 6.311, 20.266], [2.974, 8.35, 17.541], [5.244, 0.694, 16.038], [5.045, 10.503, 12.584], [8.485, 8.329, 21.522], [9.569, 1.328, 23.38], [9.884, 6.167, 15.262], [2.196, 2.97, 17.984], [6.157, 1.33, 22.633], [8.355, 3.078, 23.727], [3.213, 8.329, 23.564], [7.046, 6.583, 22.007], [5.139, 10.118, 21.138], [9.428, 2.559, 18.352], [1.884, 10.074, 23.606], [4.144, 8.305, 21.692], [7.047, 3.079, 22.008], [1.712, 3.056, 19.949], [8.353, 6.572, 23.722], [9.381, 8.35, 17.23], [9.78, 6.642, 19.206], [3.405, 1.572, 19.835], [0.913, 8.206, 20.71], [9.57, 4.829, 23.367], [0.293, 4.472, 20.143], [4.294, 2.669, 18.267], [3.209, 1.326, 23.553], [0.132, 3.07, 22.664], [9.853, 8.894, 14.618], [7.047, 10.08, 22.01], [8.575, 4.877, 21.644], [2.686, 6.625, 21.778], [8.352, 10.074, 23.733], [0.131, 6.576, 22.666], [0.131, 10.074, 22.675], [6.156, 8.33, 22.634], [0.844, 4.824, 24.44], [4.132, 4.836, 21.726], [4.154, 1.383, 21.759], [5.457, 9.821, 19.03], [8.885, 4.562, 19.244], [0.16, 6.624, 17.287], [6.252, 6.614, 16.29], [9.569, 8.329, 23.376], [8.571, 8.3, 19.374], [3.211, 4.83, 23.552], [3.947, 8.567, 19.62], [4.494, 9.683, 17.24], [9.778, 9.901, 19.419], [5.122, 3.115, 21.133], [7.372, 6.337, 19.964], [6.04, 6.237, 18.345], [2.673, 10.127, 21.731], [0.843, 1.329, 24.449], [8.96, 1.245, 19.726], [1.75, 6.878, 18.459], [0.259, 8.976, 12.249], [10.178, 4.729, 17.476], [1.882, 3.075, 23.6], [0.842, 8.323, 24.447], [7.352, 10.285, 19.946], [1.25, 10.022, 20.132], [5.689, 1.172, 18.1], [0.456, 1.466, 20.315], [2.666, 2.99, 21.804], [1.49, 3.151, 10.91], [8.86, 10.277, 11.815], [6.971, 1.185, 15.083], [7.878, 5.163, 15.462], [4.182, 6.704, 17.726], [3.972, 7.62, 15.487], [6.178, 9.251, 15.236], [4.414, 2.562, 16.288], [1.212, 8.377, 16.328], [3.729, 0.4, 14.833], [7.847, 2.359, 14.186], [6.825, 3.661, 14.041], [7.76, 6.408, 10.483], [8.486, 1.797, 12.618], [10.357, 0.368, 16.366], [8.817, 3.153, 10.382], [0.255, 2.59, 16.664], [7.739, 3.014, 20.096], [3.933, 5.187, 16.035], [6.693, 8.304, 18.524], [1.867, 4.992, 11.969], [5.58, 7.726, 15.0]]}, "run_times": ["melt and quench of 2 cells with the learned potential PET-MAD, 64 runs (166 atoms): 2,123 to 7,068 s each on 4 vCPUs (AMD EPYC, Intel Xeon).", "r²SCAN relaxation in VASP, 128 runs (166 atoms): 1,186 to 7,533 s each on 16 vCPUs (AMD EPYC, Intel Xeon).", "HSE06 single point in VASP, 4 runs (166 atoms): 1,596 to 2,105 s each on 16 vCPUs (AMD EPYC)."]}